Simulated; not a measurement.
{"formula": "Ag3VSeS3", "space_group": "R3m", "property": "band gap", "method": {"name": "HSE06, without phonons or spin–orbit coupling, but for the values that name the coupling", "program": "dft", "known_error": "In our tests on nine compounds of Cu with an early transition metal, HSE06 was usually too wide, by 0.3 eV on average, and in two such oxides of Ag it was within 0.25."}, "notes": ["Coordinates of k are in the reciprocal axes of the conventional cell."], "structure": {"cell": {"a": 8.577, "c": 9.94}, "sites": [["Ag", "9b", 0.1675, 0.8325, 0], ["V", "3a", 0, 0, 0.1646], ["Se", "3a", 0, 0, 0.4075], ["S", "9b", 0.1921, 0.8079, 0.7553]], "relaxed_in": "r²SCAN+rVV10", "starting_structure": "a calculated one from the Open Quantum Materials Database"}, "values": {"band_gap_eV": 1.69, "gap_type": "indirect", "valence_top_at": "zone-boundary point k = (0, 1, 0.5)", "conduction_bottom_at": "zone-boundary point k = (0.5, 0, 0.5)", "least_direct_gap_eV": 1.93, "least_direct_gap_at": "zone-boundary point k = (0.5, 0.5, 0)", "band_gap_with_spin_orbit_eV": 1.68}, "ground_state": {"method": "r²SCAN+rVV10", "program": "dft", "energy_above_hull_meV_per_atom": 81, "band_gap_eV": 0.85, "magnetic_order": "none"}, "notes_on_the_results": {"notes": ["The gap with spin–orbit coupling is HSE06's, less the 0.01 eV that the coupling takes from the gap in r²SCAN on this structure."]}, "run_times": {"this_property": ["HSE06 single point with band energies (8 atoms, 108 k-points, bands at 3 k-points): 48 s on 16 vCPUs (AMD EPYC).", "r²SCAN single point, 2 runs (8 atoms): 11 s (54 k-points) and 19 s (196 k-points) on 4 vCPUs (AMD EPYC).", "r²SCAN single point with band energies, 3 runs (8 atoms, 112 k-points): from 14 s (bands at 12 k-points) to 27 s (bands at 103 k-points) on 4 vCPUs (AMD EPYC), summing to 63 s.", "r²SCAN+SOC single point with band energies (8 atoms, 108 k-points, with a search for the band edges over many further k-points): 25 s on 16 vCPUs (AMD EPYC).", "Together these used 26 vCPU-minutes.", "Of these, the runs added for a study of the band edges with spin–orbit coupling (methods run: r²SCAN, r²SCAN+SOC) used 13 vCPU-minutes.", "A calculation may also rest on runs that weren't added for it."]}}